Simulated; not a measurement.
{"formula": "SnSe", "space_group": "Pnma", "property": "relaxed structure and ground state", "method": {"name": "r²SCAN", "program": "dft", "spin_orbit_shift_from": {"band gap": "r²SCAN+SOC", "formation energy": "r²SCAN+SOC"}, "in_general": "The crystal is relaxed with density functional theory in a plane-wave PAW code, using r²SCAN, a meta-GGA functional, with spin. DFT starts from a learned potential's guess (PET-MAD or PET-OMat) where that lies near the starting structure, and from the starting structure too where the guess goes far. A few collinear magnetic orders are tried wherever a moment survives, and the relaxation keeps the starting symmetry unless such an order lowers it. All this is at 0 K, for perfectly ordered crystals, without zero-point energy, spin–orbit coupling, a Hubbard U or long-range dispersion forces."}, "values": {"volume_Å3_per_atom": 28.29, "density_g_per_cm3": 5.8, "formation_energy_eV_per_atom": -0.455, "cohesive_energy_eV_per_atom": 3.35, "band_gap_eV": 1.02, "least_direct_gap_eV": 1.35, "formation_energy_with_spin_orbit_eV_per_atom": -0.446, "band_gap_with_spin_orbit_eV": 0.99, "magnetic_order": "none"}, "structure": {"cell": {"a": 11.68, "b": 4.124, "c": 4.7}, "sites": [["Sn", "4c", 0.1201, 0.25, 0.1249], ["Se", "4c", 0.3521, 0.25, 0.0121]], "relaxed_in": "r²SCAN", "starting_structure": "a calculated one from the Materials Project", "before_relaxation": {"space_group": "Pnma", "cell": {"a": 11.664, "b": 4.126, "c": 4.701}, "sites": [["Sn", "4c", 0.1188, 0.25, 0.1234], ["Se", "4c", 0.3514, 0.25, 0.0092]]}}, "notes_on_the_results": {"notes": ["Relaxed SnSe: space group Pnma, 8 atoms in the primitive cell, 28.29 Å³ per atom, 5.80 g/cm³", "Neighbours: Sn has 3 Se (1 at 2.76 and 2 at 2.77 Å) [SnSe₃ trigonal pyramid]. Se has 3 Sn (1 at 2.76 and 2 at 2.77 Å). The shortest Sn–Sn distance is 3.67 Å.", "The strongest bonds, judged by their lengths, form layers, and the shortest contact between those is Sn–Se at 3.56 Å.", "Formation energy: −0.455 eV per atom, from grey Sn (space group Fd-3m) and trigonal Se (space group P3_121).", "Magnetism: no moments survive from a start with parallel spins.", "Band gap (r²SCAN): 1.02 eV, indirect, from a point near k = (0, 0, 0.33) to a point near k = (0, 0.34, 0). The least direct gap is 1.35 eV, at a point near k = (0, 0.32, 0). Here k is in the reciprocal axes of the conventional cell.", "Band gap in r²SCAN, with spin–orbit coupling: 0.99 eV, against 1.02 eV without it. With it the least direct gap is 1.33 eV.", "In r²SCAN the coupling raises the formation energy by 0.009 eV per atom, to −0.446."]}, "run_times": {"this_calculation": ["r²SCAN single point, 2 runs (8 atoms): 5 s (32 k-points) and 41 s (40 k-points, spin-polarised) on 4 vCPUs (Intel Xeon).", "r²SCAN relaxation (8 atoms, 40 k-points, 9 steps): 61 s on 4 vCPUs (Intel Xeon).", "r²SCAN relaxation (8 atoms, 168 k-points, 9 steps): 28 s on 16 vCPUs (Intel Xeon).", "r²SCAN single point with band energies, 3 runs (8 atoms, 40 k-points): from 17 s (bands at 16 k-points) to 25 s (bands at 45 k-points) on 4 vCPUs (Intel Xeon), summing to 64 s.", "r²SCAN+SOC single point with band energies (8 atoms, 32 k-points, bands at 14 k-points): 49 s on 16 vCPUs (Intel Xeon).", "Together these used 32 vCPU-minutes."]}}